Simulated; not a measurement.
{"molecule": "Ta(NtBu)(NEt2)", "what": "How (tert-butylimido)(diethylamido)tantalum ionises, takes up an electron and breaks into ions, in the gas", "formula": "C8H19N2Ta", "ligands": {"NtBu": "tert-butylimido", "NEt2": "diethylamido"}, "about": "Each species is calculated as one molecule in vacuum, in its lowest form found. Molecules are chosen to fill series, and some have never been made.", "series": ["The ions of Ta(NtBu)X, in the gas", "The ions of Ta(NtBu)(NEt2)ₙ, in the gas", "Ions by the loss of NtBu from Ta(NtBu)X, in the gas", "Ions by the loss of NtBu from Ta(NtBu)(NEt2)ₙ, in the gas", "Ions by the loss of X from Ta(NtBu)X, in the gas", "Ions by the loss of NEt2 from Ta(NtBu)(NEt2)ₙ, in the gas"], "method": {"program": "PySCF 2.15.1, with density fitting. Our own code converges most of its orbitals, by direct minimisation, moves the atoms, and does some of its sums in a faster order.", "structures": "Relaxed in ωB97X-D3(BJ) and def2-TZVP (def2-SVP on C and H past 12 atoms), with core potentials beyond Kr, and with diffuse s and p functions for an anion. Differences of its forces gave the harmonic vibrations. Hirshfeld's charges and spins rest on spherical, spin-restricted Hartree–Fock atoms in their ground configurations, with fractional fillings.", "search": "A neutral's shapes, conformers and spins were searched with the learned potential OrbMol-v2, and then with DFT. Each ion was relaxed in its likely spins, first in def2-SVP, from the neutral's structure, from forms that the potential proposed and, with up to 8 atoms, from stretched and bent ones. It's the lowest form that any start reached, even if its bonds changed. Other isomers weren't searched for, and may lie lower.", "energies": "Differences of single points on those structures, with all electrons and scalar relativity (X2C), in x2c-TZVPPall with diffuse s, p and d functions (on H, x2c-TZVPall with a diffuse s). Each electronic state is the lowest found in ωB97X-D3(BJ), and the other methods start from it. Open shells are unrestricted, and so is a singlet where that was found to lower it. The main method is ωB97M-V, whose VV10 term is added after convergence, and B2GP-PLYP is a double hybrid. Each species has the spin that is lowest in ωB97M-V, unless all three other functionals put another lower. PBE0, and r²SCAN more so, tend to spread a hole or an extra electron too widely, which makes such ions too stable. An anion counts only if it holds its electron, in ωB97M-V and at its own structure, since the energy of one that doesn't depends on the basis.", "shared_terms": "Every method's value includes the same spin–orbit shift, from two-component X2C with Boettger's screening, in a split-valence basis, with 30% exact and 70% non-collinear Slater exchange, whose spin part is scaled where a transition metal's spin would otherwise change. In tests that scaling itself lowered a state by up to 0.14 eV (2% of an ionisation energy), and which states had it isn't recorded. The shift can also miss much of a degenerate level's lowering, which matters most in small radicals of heavy metals. Adiabatic values and thresholds are for 0 K, with the same unscaled zero-point energies. Vertical ones have none. An affinity is positive where the anion lies below the neutral.", "neutrals_whose_search_was_refined_in_PBE0-D3(BJ)_in_dft": ["Ta(NtBu)(NEt2)", "NEt2"]}, "checks_against_measurements": ["On 24 measured vertical ionisation energies of transition metals' compounds (d⁰ and d¹⁰ halides and oxides, metallocenes and two carbonyls), ωB97M-V is off by a mean of 0.22 eV (2.3%), which passes the limit of 5% that was set beforehand, as do its trends. It had no case like this one, so this counts as unchecked.", "On 23 measured adiabatic ionisation energies of transition metals' compounds (small oxides, carbonyls, Cp compounds and three monofluorides), ωB97M-V is off by a mean of 0.22 eV (2.9%), which passes the limit of 5% that was set beforehand, as do its trends. It had no case like this one, so this counts as unchecked.", "On 36 measured adiabatic electron affinities of transition metals' compounds (mostly oxides and carbonyls, with only two halides), ωB97M-V is off by a mean of 0.20 eV (9.8%), which passes the limit of 12% that was set beforehand, as do its trends. It had no case like this one, so this counts as unchecked.", "On 14 measured vertical detachment energies (two thirds of them of metal halides' closed-shell anions), ωB97M-V is off by a mean of 0.13 eV (2.7%), but that is too few to judge. It gave no value for 1 more. Its mean signed error is -2.0%, and its largest is 0.22 eV. Its differences between related molecules are 17% off, and 5 of the 5 that are clearly not zero have the right sign. The other methods' mean errors are PBE0-D3(BJ) 11.1% on 14, r²SCAN-D4 15.0% on 14, B2GP-PLYP-D3(BJ) 5.4% on 14, CCSD(T) 1.2% on 14.", "On 16 measured thresholds of dissociative ionisation (of halomethanes, three hydrides and three carbonyls), ωB97M-V is off by a mean of 0.25 eV (2.1%), which passes the limit of 3% that was set beforehand, as do its trends. It had no case like this one, so this counts as unchecked.", "Vertical affinities and the other thresholds have no check of their own."], "check_of_the_search": "120 of these molecules, of up to 25 atoms, were drawn at random and calculated again from other starts, with twice the search. Of 63 main-group ones, 59 kept their ionisation energies and adiabatic affinity within 0.05 eV (about 0.5% of an ionisation energy), and in 1 a value changed by over 0.2 eV or only one search found the ion. Of 57 with a transition metal, 54 kept their ionisation energies and adiabatic affinity within 0.05 eV (about 0.5% of an ionisation energy), and in none a value changed by over 0.2 eV or only one search found the ion.", "check_in_a_second_code": "Psi4 1.11 repeated ωB97M-V's single points for 56 small molecules drawn at random, from its own first guess and with no search for the electronic state. Of 99 adiabatic ionisation energies and affinities, 88 agree within 0.02 eV (about 0.2% of an ionisation energy, or 1% of an affinity), and 9 differ by over 0.1 eV. In 8 of those Psi4's total energies are the higher, as they would be if it stopped in a higher state. The median difference is 0.3 meV. ", "doubts": ["Some of these results are doubtful; see the notes after them."], "ionisation": {"vertical_ionisation_energy": {"eV": {"ωB97M-V": 6.11, "PBE0-D3(BJ)": 5.85, "r²SCAN-D4": 5.78, "B2GP-PLYP-D3(BJ)": 5.91}, "agreement": "They agree on its sign, and span 0.33 eV (5% of ωB97M-V's).", "of_which_eV": {"spin–orbit": 0.08}}, "adiabatic_ionisation_energy": {"the_ion_is": "rearranged", "eV": {"ωB97M-V": 5.83, "PBE0-D3(BJ)": 5.59, "r²SCAN-D4": 5.52, "B2GP-PLYP-D3(BJ)": 5.66}, "agreement": "They agree on its sign, and span 0.31 eV (5% of ωB97M-V's).", "of_which_eV": {"zero-point": 0.04, "spin–orbit": 0.07}}, "the_ion's_relaxation_from_the_neutral's_structure_in_ωB97M-V_eV": -0.31, "the_orbital_that_is_emptied_in_ωB97M-V": {"percent_on": {"Ta 6s": 57, "Ta 5d": 33, "beyond the free atoms' filled and partly filled shells": 6}, "rms_radius_Å": 1.8, "without_that_electron_it_is_a": "doublet"}, "notes": ["Ta(NtBu)(NEt2)⁺ has 1 new Ta–C contact at a bonding distance (2.64 Å).", "A spectrum is unlikely to show the adiabatic value, since that form is so unlike the neutral, and a barrier may lie between them.", "In the search's def2-SVP, the lowest form with the neutral's bonds is a doublet 0.2 eV higher, which may not be a minimum."]}, "attachment": {"vertical_electron_affinity": {"eV": {"ωB97M-V": 0.35, "PBE0-D3(BJ)": 0.37, "r²SCAN-D4": 0.44, "B2GP-PLYP-D3(BJ)": 0.24}, "agreement": "They agree on its sign, and span 0.20 eV (57% of ωB97M-V's).", "of_which_eV": {"spin–orbit": 0.09}}, "adiabatic_electron_affinity": {"eV": {"ωB97M-V": 0.69, "PBE0-D3(BJ)": 0.59, "r²SCAN-D4": 0.64, "B2GP-PLYP-D3(BJ)": 0.49}, "agreement": "They agree on its sign, and span 0.20 eV (29% of ωB97M-V's).", "of_which_eV": {"zero-point": 0.08, "spin–orbit": 0.06}}, "anion's_vertical_detachment_energy": {"eV": {"ωB97M-V": 1.0, "PBE0-D3(BJ)": 0.92, "r²SCAN-D4": 0.94, "B2GP-PLYP-D3(BJ)": 0.96}, "agreement": "They agree on its sign, and span 0.08 eV (8% of ωB97M-V's).", "of_which_eV": {"spin–orbit": 0.07}}, "the_ion's_relaxation_from_the_neutral's_structure_in_ωB97M-V_eV": -0.29, "the_extra_electron's_orbital_in_the_relaxed_anion_in_ωB97M-V": {"percent_on": {"Ta 5d": 90, "Ta 6s": 6}, "rms_radius_Å": 1.5, "note": "One of the two states is a broken-symmetry singlet, which can make this orbital too local.", "without_that_electron_it_is_a": "singlet"}}, "breaking": {"a_threshold_is": "The least energy that an electron has to bring, for two parts at rest in their lowest forms. An ion can appear later than that, since no barrier or rate of breaking is calculated, and attachment happens only at the molecule's resonances, which aren't calculated either. A negative threshold means that the step gives out energy. To break a bond into neutrals or an ion pair, an electron usually has to excite the molecule first, which can take several eV more than the energy given. Only the breaks that are listed were calculated, and another, such as one within a ligand or the loss of H2 or HX, may need less.", "breaks": [{"parts": [{"species": "Ta(NEt2)", "name": "(diethylamido)tantalum", "spins": {"Ta(NEt2)": "triplet", "Ta(NEt2)⁺": "quartet", "Ta(NEt2)⁻": "quartet"}, "in_ωB97M-V_eV": {"adiabatic ionisation energy, to Ta(NEt2)⁺ (rearranged)": 6.45, "adiabatic electron affinity": 0.18}, "notes": ["Ta(NEt2)⁺ has 1 new Ta–H contact at a bonding distance (2.31 Å)."]}, {"species": "NtBu", "name": "tert-butylnitrene", "spins": {"NtBu": "triplet", "NtBu⁺": "doublet", "NtBu⁻": "doublet"}, "in_ωB97M-V_eV": {"adiabatic ionisation energy, to NtBu⁺ (rearranged)": 6.0, "adiabatic electron affinity": 0.28}, "notes": ["NtBu⁺ has 1 stretched or broken C–C bond (2.60 Å) and 1 new C–N contact at a bonding distance (1.42 Å)."]}], "thresholds": [{"bond dissociation energy at 0 K": "Ta(NtBu)(NEt2) → Ta(NEt2) + NtBu", "eV": {"ωB97M-V": 5.82, "PBE0-D3(BJ)": 5.85, "r²SCAN-D4": 5.81, "B2GP-PLYP-D3(BJ)": 6.34}, "agreement": "They agree on its sign, and span 0.53 eV (9% of ωB97M-V's).", "of_which_eV": {"zero-point": -0.11, "spin–orbit": -0.16}}, {"dissociative ionisation": "e⁻ + Ta(NtBu)(NEt2) → Ta(NEt2)⁺ (rearranged) + NtBu + 2 e⁻", "eV": {"ωB97M-V": 12.27, "PBE0-D3(BJ)": 11.96, "r²SCAN-D4": 11.94, "B2GP-PLYP-D3(BJ)": 12.61}, "agreement": "They agree on its sign, and span 0.67 eV (5% of ωB97M-V's).", "of_which_eV": {"zero-point": -0.11, "spin–orbit": 0.08}, "dissociation_energy_of_Ta(NtBu)(NEt2)⁺_into_these_in_ωB97M-V_eV": 6.44}, {"dissociative ionisation": "e⁻ + Ta(NtBu)(NEt2) → Ta(NEt2) + NtBu⁺ (rearranged) + 2 e⁻", "eV": {"ωB97M-V": 11.83, "PBE0-D3(BJ)": 11.77, "r²SCAN-D4": 11.71, "B2GP-PLYP-D3(BJ)": 12.34}, "agreement": "They agree on its sign, and span 0.63 eV (5% of ωB97M-V's).", "of_which_eV": {"zero-point": -0.11, "spin–orbit": -0.16}, "dissociation_energy_of_Ta(NtBu)(NEt2)⁺_into_these_in_ωB97M-V_eV": 6.0}, {"dissociative attachment": "e⁻ + Ta(NtBu)(NEt2) → Ta(NEt2)⁻ + NtBu", "eV": {"ωB97M-V": 5.64, "PBE0-D3(BJ)": 5.57, "r²SCAN-D4": 5.58, "B2GP-PLYP-D3(BJ)": 6.24}, "agreement": "They agree on its sign, and span 0.67 eV (12% of ωB97M-V's).", "of_which_eV": {"zero-point": -0.15, "spin–orbit": 0.08}, "dissociation_energy_of_Ta(NtBu)(NEt2)⁻_into_these_in_ωB97M-V_eV": 6.34}, {"dissociative attachment": "e⁻ + Ta(NtBu)(NEt2) → Ta(NEt2) + NtBu⁻", "eV": {"ωB97M-V": 5.55, "PBE0-D3(BJ)": 5.65, "r²SCAN-D4": 5.52, "B2GP-PLYP-D3(BJ)": 6.09}, "agreement": "They agree on its sign, and span 0.57 eV (10% of ωB97M-V's).", "of_which_eV": {"zero-point": -0.19, "spin–orbit": -0.16}, "dissociation_energy_of_Ta(NtBu)(NEt2)⁻_into_these_in_ωB97M-V_eV": 6.24}, {"ion pair": "e⁻ + Ta(NtBu)(NEt2) → Ta(NEt2)⁻ + NtBu⁺ (rearranged) + e⁻", "eV": {"ωB97M-V": 11.65, "PBE0-D3(BJ)": 11.49, "r²SCAN-D4": 11.49, "B2GP-PLYP-D3(BJ)": 12.24}, "agreement": "They agree on its sign, and span 0.75 eV (6% of ωB97M-V's).", "of_which_eV": {"zero-point": -0.15, "spin–orbit": 0.08}}]}, {"parts": [{"species": "Ta(NtBu)", "name": "(tert-butylimido)tantalum", "spins": {"Ta(NtBu)": "doublet", "Ta(NtBu)⁺": "singlet", "Ta(NtBu)⁻": "triplet"}, "in_ωB97M-V_eV": {"adiabatic ionisation energy": 6.89, "adiabatic electron affinity": 0.41}}, {"species": "NEt2", "name": "diethylaminyl radical", "spins": {"NEt2": "doublet", "NEt2⁺": "singlet", "NEt2⁻": "singlet"}, "in_ωB97M-V_eV": {"adiabatic ionisation energy, to NEt2⁺ (rearranged)": 5.09, "adiabatic electron affinity": 0.66}, "notes": ["NEt2⁺ has 1 stretched or broken C–H bond (1.97 Å) and 1 new N–H contact at a bonding distance (1.02 Å).", "In the search's def2-SVP, the lowest form with the neutral's bonds is a triplet 3.6 eV higher, which may not be a minimum."]}], "thresholds": [{"bond dissociation energy at 0 K": "Ta(NtBu)(NEt2) → Ta(NtBu) + NEt2", "eV": {"ωB97M-V": 3.67, "PBE0-D3(BJ)": 3.69, "r²SCAN-D4": 3.75, "B2GP-PLYP-D3(BJ)": 3.89}, "agreement": "They agree on its sign, and span 0.22 eV (6% of ωB97M-V's).", "of_which_eV": {"zero-point": -0.12, "spin–orbit": -0.08}}, {"dissociative ionisation": "e⁻ + Ta(NtBu)(NEt2) → Ta(NtBu)⁺ + NEt2 + 2 e⁻", "eV": {"ωB97M-V": 10.55, "PBE0-D3(BJ)": 10.44, "r²SCAN-D4": 10.38, "B2GP-PLYP-D3(BJ)": 10.66}, "agreement": "They agree on its sign, and span 0.28 eV (3% of ωB97M-V's).", "of_which_eV": {"zero-point": -0.11, "spin–orbit": 0.05}, "dissociation_energy_of_Ta(NtBu)(NEt2)⁺_into_these_in_ωB97M-V_eV": 4.73}, {"dissociative ionisation": "e⁻ + Ta(NtBu)(NEt2) → Ta(NtBu) + NEt2⁺ (rearranged) + 2 e⁻", "eV": {"ωB97M-V": 8.76, "PBE0-D3(BJ)": 8.86, "r²SCAN-D4": 9.01, "B2GP-PLYP-D3(BJ)": 8.95}, "agreement": "They agree on its sign, and span 0.25 eV (3% of ωB97M-V's).", "of_which_eV": {"zero-point": 0.01, "spin–orbit": -0.08}, "dissociation_energy_of_Ta(NtBu)(NEt2)⁺_into_these_in_ωB97M-V_eV": 2.94}, {"dissociative attachment": "e⁻ + Ta(NtBu)(NEt2) → Ta(NtBu)⁻ + NEt2", "eV": {"ωB97M-V": 3.26, "PBE0-D3(BJ)": 3.15, "r²SCAN-D4": 3.12, "B2GP-PLYP-D3(BJ)": 3.66}, "agreement": "They agree on its sign, and span 0.54 eV (17% of ωB97M-V's).", "of_which_eV": {"zero-point": -0.16, "spin–orbit": 0.07}, "dissociation_energy_of_Ta(NtBu)(NEt2)⁻_into_these_in_ωB97M-V_eV": 3.95}, {"dissociative attachment": "e⁻ + Ta(NtBu)(NEt2) → Ta(NtBu) + NEt2⁻", "eV": {"ωB97M-V": 3.01, "PBE0-D3(BJ)": 3.11, "r²SCAN-D4": 3.15, "B2GP-PLYP-D3(BJ)": 3.22}, "agreement": "They agree on its sign, and span 0.21 eV (7% of ωB97M-V's).", "of_which_eV": {"zero-point": -0.2, "spin–orbit": -0.08}, "dissociation_energy_of_Ta(NtBu)(NEt2)⁻_into_these_in_ωB97M-V_eV": 3.7}, {"ion pair": "e⁻ + Ta(NtBu)(NEt2) → Ta(NtBu)⁻ + NEt2⁺ (rearranged) + e⁻", "eV": {"ωB97M-V": 8.35, "PBE0-D3(BJ)": 8.31, "r²SCAN-D4": 8.38, "B2GP-PLYP-D3(BJ)": 8.73}, "agreement": "They agree on its sign, and span 0.42 eV (5% of ωB97M-V's).", "of_which_eV": {"zero-point": -0.03, "spin–orbit": 0.07}}]}], "notes": ["In ωB97M-V the lowest dissociative ionisation here is e⁻ + Ta(NtBu)(NEt2) → Ta(NtBu) + NEt2⁺ (rearranged) + 2 e⁻, at 8.76 eV. It's the lowest in the other methods too.", "Of the thresholds given, the lowest whose ion keeps its own bonds is e⁻ + Ta(NtBu)(NEt2) → Ta(NtBu)⁺ + NEt2 + 2 e⁻, at 10.55 eV.", "In ωB97M-V the lowest dissociative attachment here is e⁻ + Ta(NtBu)(NEt2) → Ta(NtBu) + NEt2⁻, at 3.01 eV. Another is lower in r²SCAN-D4."]}, "structures": [{"species": "Ta(NtBu)(NEt2)", "spin": "singlet", "⟨S²⟩_in_ωB97M-V": 0.05, "spins_relaxed": ["singlet", "triplet"], "electronic_energies_of_other_low_spins_over_this_one_eV": {"triplet": {"ωB97M-V": 0.49, "PBE0-D3(BJ)": 0.33, "r²SCAN-D4": 0.26, "B2GP-PLYP-D3(BJ)": 0.57}}, "in_ωB97X-D3(BJ)": {"parts": [{"part": "Ta", "count": 1, "Hirshfeld_charge_e": 0.27, "Hirshfeld_spin": 0.01}, {"part": "NtBu", "count": 1, "distances_Å": {"Ta–N": 1.745}, "Hirshfeld_charge_e": -0.26, "Hirshfeld_spin": 0.0}, {"part": "NEt2", "count": 1, "distances_Å": {"Ta–N": 1.938}, "Hirshfeld_charge_e": -0.02, "Hirshfeld_spin": 0.0}], "angles_degrees": {"N–Ta–N": [108]}, "zero_point_energy_eV": 7.254, "atoms_Å": "Ta 0.000 0.000 0.000; C 3.224 2.281 0.843; C 3.026 0.975 0.060; C 3.818 -0.163 0.721; C 3.475 1.159 -1.397; N 1.625 0.631 0.074; H 2.640 3.093 0.384; H 2.885 2.158 1.883; H 4.287 2.575 0.852; H 3.473 -0.315 1.756; H 3.671 -1.104 0.169; H 4.895 0.067 0.739; H 3.324 0.229 -1.966; H 2.886 1.954 -1.880; H 4.542 1.430 -1.447; C -1.899 -2.516 -2.222; C -1.267 -2.302 -0.849; N 0.077 -1.723 -0.883; C 1.149 -2.535 -1.438; C 1.556 -3.695 -0.532; H -2.929 -2.894 -2.119; H -1.924 -1.573 -2.789; H -1.332 -3.253 -2.811; H -1.924 -1.611 -0.266; H -1.276 -3.238 -0.265; H 0.859 -2.914 -2.435; H 2.008 -1.868 -1.596; H 1.872 -3.316 0.452; H 2.394 -4.255 -0.977; H 0.728 -4.406 -0.376"}}, {"species": "Ta(NtBu)(NEt2)⁺", "spin": "doublet", "⟨S²⟩_in_ωB97M-V": 0.76, "starts_relaxed": {"by the learned potential": 36, "by DFT": 3}, "in_ωB97X-D3(BJ)": {"parts": [{"part": "Ta", "count": 1, "Hirshfeld_charge_e": 0.77, "Hirshfeld_spin": 0.98}, {"part": "NtBu", "count": 1, "distances_Å": {"Ta–N": 1.73}, "Hirshfeld_charge_e": -0.07, "Hirshfeld_spin": -0.02}, {"part": "NEt2", "count": 1, "distances_Å": {"Ta–N": 1.901}, "Hirshfeld_charge_e": 0.3, "Hirshfeld_spin": 0.03}], "angles_degrees": {"N–Ta–N": [102]}, "zero_point_energy_eV": 7.296, "atoms_Å": "Ta 0.000 0.000 0.000; C -3.280 -1.623 -1.392; C -2.154 -2.270 -0.576; C -1.501 -3.413 -1.366; C -2.672 -2.772 0.777; N -1.136 -1.262 -0.328; H -3.750 -0.800 -0.832; H -2.895 -1.226 -2.343; H -4.057 -2.369 -1.618; H -0.675 -3.861 -0.793; H -2.241 -4.200 -1.572; H -1.109 -3.049 -2.328; H -1.855 -3.211 1.370; H -3.441 -3.543 0.624; H -3.121 -1.950 1.357; C -3.280 2.261 -0.034; C -2.542 1.466 1.037; N -1.110 1.344 0.758; C -0.282 2.518 1.069; C 1.183 2.251 0.698; H -4.352 2.313 0.209; H -3.173 1.779 -1.017; H -2.910 3.295 -0.110; H -2.945 0.447 1.104; H -2.664 1.933 2.029; H -0.351 2.747 2.145; H -0.641 3.397 0.510; H 1.624 1.410 1.281; H 1.821 3.114 0.931; H 1.324 2.085 -0.394"}}, {"species": "Ta(NtBu)(NEt2)⁻", "spin": "doublet", "⟨S²⟩_in_ωB97M-V": 0.76, "spins_relaxed": ["doublet", "quartet"], "starts_relaxed": {"by the learned potential": 72, "by DFT": 6}, "in_ωB97X-D3(BJ)": {"parts": [{"part": "Ta", "count": 1, "Hirshfeld_charge_e": -0.06, "Hirshfeld_spin": 0.98}, {"part": "NtBu", "count": 1, "distances_Å": {"Ta–N": 1.8}, "Hirshfeld_charge_e": -0.57, "Hirshfeld_spin": -0.01}, {"part": "NEt2", "count": 1, "distances_Å": {"Ta–N": 2.06}, "Hirshfeld_charge_e": -0.37, "Hirshfeld_spin": 0.03}], "angles_degrees": {"N–Ta–N": [134]}, "zero_point_energy_eV": 7.176, "atoms_Å": "Ta 0.000 0.000 0.000; C 3.125 2.585 0.874; C 2.826 1.506 -0.186; C 3.887 0.394 -0.085; C 2.893 2.144 -1.587; N 1.520 0.965 0.039; H 2.365 3.379 0.816; H 3.067 2.139 1.880; H 4.127 3.033 0.735; H 3.821 -0.090 0.902; H 3.699 -0.375 -0.851; H 4.912 0.788 -0.223; H 2.688 1.381 -2.355; H 2.119 2.923 -1.675; H 3.882 2.596 -1.788; C -3.044 -1.854 -1.813; C -1.995 -2.037 -0.711; N -0.643 -1.637 -1.071; C -0.034 -2.482 -2.072; C 1.434 -2.137 -2.294; H -4.052 -2.119 -1.446; H -3.058 -0.805 -2.149; H -2.830 -2.489 -2.689; H -2.314 -1.430 0.165; H -2.010 -3.091 -0.357; H -0.115 -3.550 -1.768; H -0.564 -2.408 -3.046; H 1.542 -1.089 -2.616; H 1.880 -2.791 -3.063; H 2.003 -2.248 -1.357"}}], "notes_on_the_results": {"doubts": ["In the reference determinant of B2GP-PLYP-D3(BJ), Ta(NEt2) is a mixture of spins (⟨S²⟩ is 2.19, against 2.00 for a pure triplet), which makes B2GP-PLYP-D3(BJ) less sure.", "The doublet of Ta(NEt2)⁺ lies too close to its quartet to be sure of its spin.", "The methods disagree on the spin of Ta(NtBu)⁺: the triplet is lower in PBE0-D3(BJ) and r²SCAN-D4, by up to 0.06 eV. The relaxed Ta(NtBu)⁺ is taken as the singlet in every method.", "In ωB97M-V, Ta(NtBu)⁺ is a mixture of spins (⟨S²⟩ is 0.63, against 0.00 for a pure singlet), and no energy is corrected for that.", "In the reference determinant of B2GP-PLYP-D3(BJ), Ta(NtBu)⁻ is a mixture of spins (⟨S²⟩ is 2.39, against 2.00 for a pure triplet), which makes B2GP-PLYP-D3(BJ) less sure.", "In ωB97M-V, Ta(NtBu)(NEt2) at the anion's structure is a mixture of spins (⟨S²⟩ is 0.47, against 0.00 for a pure singlet), and no energy is corrected for that."]}, "run_times": ["ωB97X-D3(BJ) relaxations of a neutral species, with its vibrations, and its single points in four functionals and with spin–orbit coupling, and its ions at that structure, its Hartree–Fock orbitals and its dipole in small fields, in PySCF (30 atoms): 4,938 s on 16 vCPUs (AMD EPYC).", "search over the ions' shapes, conformers and spins, with the learned potential OrbMol-v2, 5 runs (14 to 30 atoms): 40 to 315 s each on 4 vCPUs (AMD EPYC).", "ωB97X-D3(BJ) relaxations of a cation, with its vibrations, and its single points in four functionals and with spin–orbit coupling, in PySCF (30 atoms): 2,555 s on 16 vCPUs (Intel Xeon).", "ωB97X-D3(BJ) relaxations of an anion, with its vibrations, and its single points in four functionals and with spin–orbit coupling, in PySCF (30 atoms): 3,559 s on 16 vCPUs (AMD EPYC).", "search over shapes, conformers and spins, with the learned potential OrbMol-v2, 3 runs (14 to 16 atoms): 24 to 46 s each on 4 vCPUs (AMD EPYC, Intel Xeon).", "ωB97X-D3(BJ) relaxations of a neutral species, with its vibrations, and its single points in four functionals and with spin–orbit coupling, and its ions at that structure, its Hartree–Fock orbitals and its dipole in small fields, in PySCF, 2 runs (15 to 16 atoms): 1,740 to 3,084 s each on 8 vCPUs (AMD EPYC).", "ωB97X-D3(BJ) relaxations of a cation, with its vibrations, and its single points in four functionals and with spin–orbit coupling, in PySCF, 2 runs (15 to 16 atoms): 1,003 to 1,378 s each on 8 vCPUs (AMD EPYC).", "ωB97X-D3(BJ) relaxations of an anion, with its vibrations, and its single points in four functionals and with spin–orbit coupling, in PySCF, 2 runs (15 to 16 atoms): 1,144 to 1,563 s each on 8 vCPUs (AMD EPYC).", "ωB97X-D3(BJ) relaxations of a neutral species, with its vibrations, and its single points in four functionals and with spin–orbit coupling, and its ions at that structure, its Hartree–Fock orbitals and its dipole in small fields, in PySCF, 2 runs (14 to 15 atoms): 705 to 732 s each on 4 vCPUs (AMD EPYC).", "ωB97X-D3(BJ) relaxations of a cation, with its vibrations, and its single points in four functionals and with spin–orbit coupling, in PySCF, 2 runs (14 to 15 atoms): 371 to 588 s each on 4 vCPUs (AMD EPYC).", "ωB97X-D3(BJ) relaxations of an anion, with its vibrations, and its single points in four functionals and with spin–orbit coupling, in PySCF, 2 runs (14 to 15 atoms): 432 to 656 s each on 4 vCPUs (AMD EPYC).", "a repeat of two charges' ωB97M-V single points, for the orbital between them, in PySCF, 3 runs (30 atoms): 163 to 516 s each on 16 vCPUs (AMD EPYC, Intel Xeon)."]}